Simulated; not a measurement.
{"material": "monolayer SnSe₂ on Cu(110)", "family": "contacts to monolayer semiconductors", "design": {"channel": "SnSe2", "contact": "Cu", "face": "(110)"}, "system": "monolayer SnSe₂ on Cu(110)", "channel": "SnSe₂", "contact": "Cu", "contact_structure": "fcc", "contact_face": "(110)", "method": "One unstrained sheet on a slab of the contact, relaxed in r²SCAN+rVV10 by our DFT code, with 0.1 eV of Gaussian smearing, from a structure that the learned potential PET-MAD had chosen and relaxed. The free sheet's HSE06 band edges, with spin–orbit shifts from r²SCAN in VASP, are placed by the electrostatic potential at the sheet's innermost atoms. The values are the cells' weighted mean.", "check_against_measurements": {"summary": "Against published spectra of 18 monolayers on clean conductors (such as those of Bruix et al.), hole barriers were 0.20 eV off (root mean square, and 0.64 at worst), and the change from one channel to another 0.13 eV off, while three monolayer transistors' electron barriers (Xing et al. and Liu et al.) were 0.16 to 0.63 eV under the calculated ones. The change from one contact to another is much less sure: in those spectra it was 0.23 eV off, no better than predicting no change (0.20), and in devices, mostly of thicker flakes that were calculated as one sheet, it was 0.34 eV off against 0.42, a gain that rests on one laboratory's series, with only 5 of 14 large calculated changes measured at half their size or more. One more measured contact gave no result, as its relaxation didn't settle. A later comparison, with one spectrum each of MoSSe, WSSe, PtTe₂, phosphorene, arsenene and PbI₂ (such as that of Sakano et al.), was worse: their hole barriers were 0.38 eV off (0.73 for phosphorene), and a change of channel 0.41 eV, against 0.73 for predicting none. Beyond those, only the dichalcogenides of Mo and W, PtSe₂, InSe and GaSe were compared. The other properties, the metallic compounds and most of the other contacts weren't.", "properties": {"electron barrier": {"bar": "missed, with an error of 0.23 eV in a change of contact in spectra, against 0.20 for predicting no change, though it met the bar in devices and, over all the spectra, for a change of channel", "least_change_taken_as_resolved": "0.45 eV"}, "hole barrier": {"bar": "missed, with an error of 0.23 eV in a change of contact in spectra, against 0.20 for predicting no change, though it met the bar in devices and, over all the spectra, for a change of channel", "least_change_taken_as_resolved": "0.45 eV"}}, "failed": {"a barrier's change between two contacts, against spectra": "an error in a change of 0.23 eV, against a bar of 0.40 and 0.20 for predicting no change, though it beat that against devices"}}, "limits": "This is an ideal, clean and static contact to an undoped sheet, unlike a metal that is evaporated straight onto one. The free sheet's edges are moved rigidly, which leaves out the contact's screening of the gap and the mixing of their states. Barriers read from transistors can be far lower. Only pure Fe, Co and Ni have spin, and no charge density wave is looked for, though a contact's free top layer can relax into one. The sheet can shift one thin slab's work function by up to about 0.3 eV.", "caution": "Some of these results are doubtful; see the notes after them.", "definitions": "The electron barrier is the sheet's conduction edge less the Fermi level, and the hole barrier the Fermi level less its valence edge. The spacing is between the two facing planes of atoms. The work of separation parts the two without letting either relax.", "free_sheet": {"structure": "1T", "lattice_A": [3.816, 3.816], "ionisation_energy_eV": 6.482, "electron_affinity_eV": 5.047}, "values": {"electron_barrier_eV": 0.267, "hole_barrier_eV": 1.168, "work_function_of_slab_underside_eV": 4.502, "vacuum_level_change_on_adding_sheet_eV": 0.844, "rigid_work_of_separation_J_per_m2": 3.518, "spacing_between_outer_planes_A": 1.561}, "cells": [{"contact_thickness": "7 planes", "contact_strains": [0.0126, -0.0078], "area_A2": 126.12, "weight": 0.5, "values": {"electron_barrier_eV": 0.265, "hole_barrier_eV": 1.17, "work_function_of_slab_underside_eV": 4.508, "vacuum_level_change_on_adding_sheet_eV": 0.835, "rigid_work_of_separation_J_per_m2": 3.513, "spacing_between_outer_planes_A": 1.556}, "largest_force_eV_per_A": 0.013, "structure_from_learned_potential": {"cell_A": [[-7.632, 0.0, 0.0], [-1.908, -16.525, 0.0], [0.0, 0.0, 27.561]], "symbols": ["Sn", "Se", "Se", "Sn", "Se", "Se", "Sn", "Se", "Se", "Sn", "Se", "Se", "Sn", "Se", "Se", "Sn", "Se", "Se", "Sn", "Se", "Se", "Sn", "Se", "Se", "Sn", "Se", "Se", "Sn", "Se", "Se", "Cu", "Cu", "Cu", "Cu", "Cu", "Cu", "Cu", "Cu", "Cu", "Cu", "Cu", "Cu", "Cu", "Cu", "Cu", "Cu", "Cu", "Cu", "Cu", "Cu", "Cu", "Cu", "Cu", "Cu", "Cu", "Cu", "Cu", "Cu", "Cu", "Cu", "Cu", "Cu", "Cu", "Cu", "Cu", "Cu", "Cu", "Cu", "Cu", "Cu", "Cu", "Cu", "Cu", "Cu", "Cu", "Cu", "Cu", "Cu", "Cu", "Cu", "Cu", "Cu", "Cu", "Cu", "Cu", "Cu", "Cu", "Cu", "Cu", "Cu", "Cu", "Cu", "Cu", "Cu", "Cu", "Cu", "Cu", "Cu", "Cu", "Cu", "Cu", "Cu", "Cu", "Cu", "Cu", "Cu", "Cu", "Cu", "Cu", "Cu", "Cu", "Cu", "Cu", "Cu", "Cu", "Cu", "Cu", "Cu", "Cu", "Cu", "Cu", "Cu", "Cu", "Cu", "Cu", "Cu", "Cu", "Cu"], "positions_A": [[-12.346, -20.133, 18.848], [-12.258, -17.649, 19.866], [-10.704, -18.687, 15.651], [-8.519, -20.106, 18.9], [-8.428, -17.695, 20.073], [-6.777, -18.974, 15.704], [-10.273, -16.83, 18.246], [-10.383, -14.44, 19.57], [-8.275, -15.095, 15.72], [-12.32, -13.447, 18.007], [-12.418, -11.258, 19.68], [-10.479, -12.163, 16.501], [-6.619, -16.857, 18.214], [-6.58, -14.488, 19.581], [-4.412, -15.415, 15.968], [-8.452, -13.309, 18.088], [-8.58, -11.175, 19.703], [-6.581, -12.062, 16.484], [-10.553, -9.974, 18.267], [-10.564, -7.915, 19.943], [-8.596, -9.178, 16.547], [-6.654, -9.91, 18.306], [-6.748, -7.862, 19.957], [-4.79, -8.842, 16.602], [-8.662, -6.539, 18.57], [-8.544, -4.563, 20.508], [-7.241, -6.137, 15.602], [-4.822, -6.479, 18.623], [-4.701, -4.488, 20.561], [-3.584, -5.688, 15.623], [-6.81, -2.352, 14.432], [-3.287, -1.09, 14.555], [-0.135, -0.08, 14.512], [-5.775, -4.605, 14.584], [-2.704, -3.613, 14.542], [-5.213, -7.168, 14.559], [-1.651, -5.923, 14.415], [-7.806, -10.618, 14.583], [-4.384, -9.508, 14.397], [-0.888, -8.247, 14.407], [-7.03, -12.985, 14.392], [-3.542, -11.798, 14.336], [-6.196, -15.308, 14.453], [-2.745, -14.161, 14.61], [-1.312, -1.794, 13.167], [-5.507, -0.577, 13.197], [-4.047, -15.904, 13.173], [-0.451, -4.126, 13.205], [-4.694, -2.913, 13.165], [-7.234, -6.485, 13.161], [-3.858, -5.34, 13.152], [-2.223, -10.012, 13.192], [-6.461, -8.879, 13.166], [-3.078, -7.693, 13.22], [-9.081, -12.382, 13.158], [-5.698, -11.233, 13.193], [-8.3, -14.764, 13.199], [-4.836, -13.566, 13.185], [-3.407, -1.18, 11.942], [-1.908, -16.525, 11.942], [-6.133, -15.344, 11.942], [-2.59, -3.541, 11.942], [-6.815, -2.361, 11.942], [-1.772, -5.902, 11.942], [-5.997, -4.721, 11.942], [-4.361, -9.443, 11.942], [-0.954, -8.262, 11.942], [-5.179, -7.082, 11.942], [-3.544, -11.803, 11.942], [-7.769, -10.623, 11.942], [-2.726, -14.164, 11.942], [-6.951, -12.984, 11.942], [-5.52, -0.59, 10.675], [-4.021, -15.934, 10.675], [-8.246, -14.754, 10.675], [-4.702, -2.951, 10.675], [-1.295, -1.77, 10.675], [-3.884, -5.312, 10.675], [-0.477, -4.131, 10.675], [-6.474, -8.852, 10.675], [-3.067, -7.672, 10.675], [-7.292, -6.492, 10.675], [-5.656, -11.213, 10.675], [-2.249, -10.033, 10.675], [-4.838, -13.574, 10.675], [-9.063, -12.393, 10.675], [0.0, 0.0, 9.44], [-6.133, -15.344, 9.44], [-2.726, -14.164, 9.44], [-6.815, -2.361, 9.44], [-3.407, -1.18, 9.44], [-5.997, -4.721, 9.44], [-2.59, -3.541, 9.44], [-0.954, -8.262, 9.44], [-5.179, -7.082, 9.44], [-1.772, -5.902, 9.44], [-7.769, -10.623, 9.44], [-4.361, -9.443, 9.44], [-6.951, -12.984, 9.44], [-3.544, -11.803, 9.44], [-4.021, -15.934, 8.13], [-8.246, -14.754, 8.13], [-4.838, -13.574, 8.13], [-1.295, -1.77, 8.13], [-5.52, -0.59, 8.13], [-0.477, -4.131, 8.13], [-4.702, -2.951, 8.13], [-3.067, -7.672, 8.13], [-7.292, -6.492, 8.13], [-3.884, -5.312, 8.13], [-2.249, -10.033, 8.13], [-6.474, -8.852, 8.13], [-1.431, -12.393, 8.13], [-5.656, -11.213, 8.13], [-6.133, -15.344, 7.0], [-2.726, -14.164, 7.0], [-6.951, -12.984, 7.0], [-3.407, -1.18, 7.0], [0.0, 0.0, 7.0], [-2.59, -3.541, 7.0], [-6.815, -2.361, 7.0], [-5.179, -7.082, 7.0], [-1.772, -5.902, 7.0], [-5.997, -4.721, 7.0], [-4.361, -9.443, 7.0], [-0.954, -8.262, 7.0], [-3.544, -11.803, 7.0], [-7.769, -10.623, 7.0]]}, "structure_after_dft": {"cell_A": [[-7.632, 0.0, 0.0], [-1.908, -16.525, 0.0], [0.0, 0.0, 27.561]], "symbols": ["Sn", "Se", "Se", "Sn", "Se", "Se", "Sn", "Se", "Se", "Sn", "Se", "Se", "Sn", "Se", "Se", "Sn", "Se", "Se", "Sn", "Se", "Se", "Sn", "Se", "Se", "Sn", "Se", "Se", "Sn", "Se", "Se", "Cu", "Cu", "Cu", "Cu", "Cu", "Cu", "Cu", "Cu", "Cu", "Cu", "Cu", "Cu", "Cu", "Cu", "Cu", "Cu", "Cu", "Cu", "Cu", "Cu", "Cu", "Cu", "Cu", "Cu", "Cu", "Cu", "Cu", "Cu", "Cu", "Cu", "Cu", "Cu", "Cu", "Cu", "Cu", "Cu", "Cu", "Cu", "Cu", "Cu", "Cu", "Cu", "Cu", "Cu", "Cu", "Cu", "Cu", "Cu", "Cu", "Cu", "Cu", "Cu", "Cu", "Cu", "Cu", "Cu", "Cu", "Cu", "Cu", "Cu", "Cu", "Cu", "Cu", "Cu", "Cu", "Cu", "Cu", "Cu", "Cu", "Cu", "Cu", "Cu", "Cu", "Cu", "Cu", "Cu", "Cu", "Cu", "Cu", "Cu", "Cu", "Cu", "Cu", "Cu", "Cu", "Cu", "Cu", "Cu", "Cu", "Cu", "Cu", "Cu", "Cu", "Cu", "Cu", "Cu", "Cu", "Cu"], "positions_A": [[-12.356, -20.097, 18.879], [-12.274, -17.652, 20.008], [-10.702, -18.7, 15.615], [-8.51, -20.079, 18.917], [-8.428, -17.692, 20.153], [-6.794, -18.953, 15.657], [-10.294, -16.888, 18.34], [-10.393, -14.449, 19.532], [-8.271, -15.119, 15.714], [-12.326, -13.448, 17.952], [-12.401, -11.265, 19.641], [-10.466, -12.144, 16.471], [-6.604, -16.895, 18.29], [-6.589, -14.48, 19.538], [-4.41, -15.423, 15.973], [-8.469, -13.322, 18.025], [-8.574, -11.195, 19.663], [-6.589, -12.043, 16.462], [-10.533, -9.964, 18.232], [-10.552, -7.922, 19.948], [-8.578, -9.122, 16.558], [-6.642, -9.905, 18.28], [-6.737, -7.874, 19.971], [-4.778, -8.821, 16.602], [-8.653, -6.547, 18.564], [-8.538, -4.561, 20.499], [-7.238, -6.096, 15.562], [-4.815, -6.473, 18.64], [-4.698, -4.483, 20.581], [-3.573, -5.682, 15.613], [-6.818, -2.357, 14.397], [-3.279, -1.094, 14.525], [-0.15, -0.078, 14.5], [-5.764, -4.591, 14.554], [-2.703, -3.621, 14.52], [-5.206, -7.161, 14.52], [-1.66, -5.936, 14.402], [-7.817, -10.621, 14.58], [-4.376, -9.497, 14.396], [-0.904, -8.26, 14.392], [-7.014, -12.984, 14.384], [-3.546, -11.796, 14.324], [-6.177, -15.311, 14.446], [-2.759, -14.154, 14.588], [-1.313, -1.795, 13.15], [-5.51, -0.573, 13.196], [-4.04, -15.901, 13.156], [-0.456, -4.134, 13.187], [-4.686, -2.906, 13.143], [-7.235, -6.493, 13.151], [-3.86, -5.347, 13.138], [-2.229, -10.016, 13.188], [-6.465, -8.884, 13.17], [-3.077, -7.693, 13.201], [-9.077, -12.383, 13.161], [-5.698, -11.229, 13.186], [-8.301, -14.758, 13.202], [-4.834, -13.567, 13.183], [-3.407, -1.18, 11.944], [-1.908, -16.525, 11.944], [-6.133, -15.344, 11.944], [-2.59, -3.541, 11.944], [-6.815, -2.361, 11.944], [-1.772, -5.902, 11.944], [-5.997, -4.721, 11.944], [-4.361, -9.443, 11.944], [-0.954, -8.262, 11.944], [-5.179, -7.082, 11.944], [-3.544, -11.803, 11.944], [-7.769, -10.623, 11.944], [-2.726, -14.164, 11.944], [-6.951, -12.984, 11.944], [-5.52, -0.59, 10.672], [-4.021, -15.934, 10.672], [-8.246, -14.754, 10.672], [-4.702, -2.951, 10.672], [-1.295, -1.77, 10.672], [-3.884, -5.312, 10.672], [-0.477, -4.131, 10.672], [-6.474, -8.852, 10.672], [-3.067, -7.672, 10.672], [-7.292, -6.492, 10.672], [-5.656, -11.213, 10.672], [-2.249, -10.033, 10.672], [-4.838, -13.574, 10.672], [-9.063, -12.393, 10.672], [0.0, 0.0, 9.445], [-6.133, -15.344, 9.445], [-2.726, -14.164, 9.445], [-6.815, -2.361, 9.445], [-3.407, -1.18, 9.445], [-5.997, -4.721, 9.445], [-2.59, -3.541, 9.445], [-0.954, -8.262, 9.445], [-5.179, -7.082, 9.445], [-1.772, -5.902, 9.445], [-7.769, -10.623, 9.445], [-4.361, -9.443, 9.445], [-6.951, -12.984, 9.445], [-3.544, -11.803, 9.445], [-4.021, -15.934, 8.132], [-8.246, -14.754, 8.132], [-4.838, -13.574, 8.132], [-1.295, -1.77, 8.132], [-5.52, -0.59, 8.132], [-0.477, -4.131, 8.132], [-4.702, -2.951, 8.132], [-3.067, -7.672, 8.132], [-7.292, -6.492, 8.132], [-3.884, -5.312, 8.132], [-2.249, -10.033, 8.132], [-6.474, -8.852, 8.132], [-1.431, -12.393, 8.132], [-5.656, -11.213, 8.132], [-6.133, -15.344, 7.01], [-2.726, -14.164, 7.01], [-6.951, -12.984, 7.01], [-3.407, -1.18, 7.01], [0.0, 0.0, 7.01], [-2.59, -3.541, 7.01], [-6.815, -2.361, 7.01], [-5.179, -7.082, 7.01], [-1.772, -5.902, 7.01], [-5.997, -4.721, 7.01], [-4.361, -9.443, 7.01], [-0.954, -8.262, 7.01], [-3.544, -11.803, 7.01], [-7.769, -10.623, 7.01]]}}, {"contact_thickness": "8 planes", "contact_strains": [0.0126, -0.0078], "area_A2": 126.12, "weight": 0.5, "values": {"electron_barrier_eV": 0.269, "hole_barrier_eV": 1.166, "work_function_of_slab_underside_eV": 4.496, "vacuum_level_change_on_adding_sheet_eV": 0.853, "rigid_work_of_separation_J_per_m2": 3.523, "spacing_between_outer_planes_A": 1.565}, "largest_force_eV_per_A": 0.018, "structure_from_learned_potential": {"cell_A": [[-7.632, 0.0, 0.0], [-1.908, -16.525, 0.0], [0.0, 0.0, 28.83]], "symbols": ["Sn", "Se", "Se", "Sn", "Se", "Se", "Sn", "Se", "Se", "Sn", "Se", "Se", "Sn", "Se", "Se", "Sn", "Se", "Se", "Sn", "Se", "Se", "Sn", "Se", "Se", "Sn", "Se", "Se", "Sn", "Se", "Se", "Cu", "Cu", "Cu", "Cu", "Cu", "Cu", "Cu", "Cu", "Cu", "Cu", "Cu", "Cu", "Cu", "Cu", "Cu", "Cu", "Cu", "Cu", "Cu", "Cu", "Cu", "Cu", "Cu", "Cu", "Cu", "Cu", "Cu", "Cu", "Cu", "Cu", "Cu", "Cu", "Cu", "Cu", "Cu", "Cu", "Cu", "Cu", "Cu", "Cu", "Cu", "Cu", "Cu", "Cu", "Cu", "Cu", "Cu", "Cu", "Cu", "Cu", "Cu", "Cu", "Cu", "Cu", "Cu", "Cu", "Cu", "Cu", "Cu", "Cu", "Cu", "Cu", "Cu", "Cu", "Cu", "Cu", "Cu", "Cu", "Cu", "Cu", "Cu", "Cu", "Cu", "Cu", "Cu", "Cu", "Cu", "Cu", "Cu", "Cu", "Cu", "Cu", "Cu", "Cu", "Cu", "Cu", "Cu", "Cu", "Cu", "Cu", "Cu", "Cu", "Cu", "Cu", "Cu", "Cu", "Cu", "Cu", "Cu", "Cu", "Cu", "Cu", "Cu", "Cu", "Cu", "Cu", "Cu", "Cu", "Cu", "Cu", "Cu", "Cu"], "positions_A": [[-16.692, -29.577, 20.117], [-16.607, -27.091, 21.13], [-15.069, -28.134, 16.909], [-12.872, -29.545, 20.178], [-12.78, -27.136, 21.357], [-11.14, -28.413, 16.96], [-14.615, -26.277, 19.516], [-14.739, -23.883, 20.828], [-12.635, -24.534, 16.973], [-16.678, -22.893, 19.264], [-16.777, -20.705, 20.94], [-14.838, -21.604, 17.761], [-10.976, -26.304, 19.488], [-10.938, -23.93, 20.841], [-8.769, -24.859, 17.223], [-12.81, -22.75, 19.347], [-12.94, -20.62, 20.968], [-10.94, -21.503, 17.744], [-14.912, -19.417, 19.531], [-14.918, -17.36, 21.211], [-12.954, -18.618, 17.813], [-11.014, -19.352, 19.574], [-11.098, -17.309, 21.233], [-9.149, -18.287, 17.866], [-13.01, -15.981, 19.848], [-12.897, -14.004, 21.785], [-11.598, -15.581, 16.859], [-9.176, -15.922, 19.894], [-9.048, -13.928, 21.83], [-7.943, -15.136, 16.886], [-6.838, -2.427, 15.658], [-3.339, -1.168, 15.669], [-0.033, -0.088, 15.819], [-5.996, -4.714, 15.596], [-2.629, -3.538, 15.848], [-5.201, -7.078, 15.868], [-1.853, -5.903, 15.654], [-7.642, -10.534, 15.818], [-4.498, -9.523, 15.774], [-1.015, -8.226, 15.713], [-7.068, -13.061, 15.807], [-3.542, -11.796, 15.694], [-6.01, -15.368, 15.679], [-2.499, -14.047, 15.847], [-1.282, -1.8, 14.424], [-5.53, -0.611, 14.478], [-3.963, -15.93, 14.419], [-0.52, -4.152, 14.451], [-4.676, -2.93, 14.45], [-7.29, -6.483, 14.442], [-3.902, -5.3, 14.417], [-2.235, -10.021, 14.458], [-6.5, -8.822, 14.43], [-3.121, -7.683, 14.456], [-9.055, -12.355, 14.423], [-5.672, -11.238, 14.424], [-8.218, -14.783, 14.411], [-4.812, -13.571, 14.464], [-3.407, -1.18, 13.201], [-1.908, -16.525, 13.201], [-6.133, -15.344, 13.201], [-2.59, -3.541, 13.201], [-6.815, -2.361, 13.201], [-1.772, -5.902, 13.201], [-5.997, -4.721, 13.201], [-4.361, -9.443, 13.201], [-0.954, -8.262, 13.201], [-5.179, -7.082, 13.201], [-3.544, -11.803, 13.201], [-7.769, -10.623, 13.201], [-2.726, -14.164, 13.201], [-6.951, -12.984, 13.201], [-5.52, -0.59, 11.937], [-4.021, -15.934, 11.937], [-8.246, -14.754, 11.937], [-4.702, -2.951, 11.937], [-1.295, -1.77, 11.937], [-3.884, -5.312, 11.937], [-0.477, -4.131, 11.937], [-6.474, -8.852, 11.937], [-3.067, -7.672, 11.937], [-7.292, -6.492, 11.937], [-5.656, -11.213, 11.937], [-2.249, -10.033, 11.937], [-4.838, -13.574, 11.937], [-9.063, -12.393, 11.937], [0.0, 0.0, 10.679], [-6.133, -15.344, 10.679], [-2.726, -14.164, 10.679], [-6.815, -2.361, 10.679], [-3.407, -1.18, 10.679], [-5.997, -4.721, 10.679], [-2.59, -3.541, 10.679], [-0.954, -8.262, 10.679], [-5.179, -7.082, 10.679], [-1.772, -5.902, 10.679], [-7.769, -10.623, 10.679], [-4.361, -9.443, 10.679], [-6.951, -12.984, 10.679], [-3.544, -11.803, 10.679], [-4.021, -15.934, 9.44], [-8.246, -14.754, 9.44], [-4.838, -13.574, 9.44], [-1.295, -1.77, 9.44], [-5.52, -0.59, 9.44], [-0.477, -4.131, 9.44], [-4.702, -2.951, 9.44], [-3.067, -7.672, 9.44], [-7.292, -6.492, 9.44], [-3.884, -5.312, 9.44], [-2.249, -10.033, 9.44], [-6.474, -8.852, 9.44], [-1.431, -12.393, 9.44], [-5.656, -11.213, 9.44], [-6.133, -15.344, 8.129], [-2.726, -14.164, 8.129], [-6.951, -12.984, 8.129], [-3.407, -1.18, 8.129], [0.0, 0.0, 8.129], [-2.59, -3.541, 8.129], [-6.815, -2.361, 8.129], [-5.179, -7.082, 8.129], [-1.772, -5.902, 8.129], [-5.997, -4.721, 8.129], [-4.361, -9.443, 8.129], [-0.954, -8.262, 8.129], [-3.544, -11.803, 8.129], [-7.769, -10.623, 8.129], [-8.246, -14.754, 7.0], [-4.838, -13.574, 7.0], [-1.431, -12.393, 7.0], [-5.52, -0.59, 7.0], [-4.021, -15.934, 7.0], [-4.702, -2.951, 7.0], [-1.295, -1.77, 7.0], [-7.292, -6.492, 7.0], [-3.884, -5.312, 7.0], [-0.477, -4.131, 7.0], [-6.474, -8.852, 7.0], [-3.067, -7.672, 7.0], [-5.656, -11.213, 7.0], [-2.249, -10.033, 7.0]]}, "structure_after_dft": {"cell_A": [[-7.632, 0.0, 0.0], [-1.908, -16.525, 0.0], [0.0, 0.0, 28.83]], "symbols": ["Sn", "Se", "Se", "Sn", "Se", "Se", "Sn", "Se", "Se", "Sn", "Se", "Se", "Sn", "Se", "Se", "Sn", "Se", "Se", "Sn", "Se", "Se", "Sn", "Se", "Se", "Sn", "Se", "Se", "Sn", "Se", "Se", "Cu", "Cu", "Cu", "Cu", "Cu", "Cu", "Cu", "Cu", "Cu", "Cu", "Cu", "Cu", "Cu", "Cu", "Cu", "Cu", "Cu", "Cu", "Cu", "Cu", "Cu", "Cu", "Cu", "Cu", "Cu", "Cu", "Cu", "Cu", "Cu", "Cu", "Cu", "Cu", "Cu", "Cu", "Cu", "Cu", "Cu", "Cu", "Cu", "Cu", "Cu", "Cu", "Cu", "Cu", "Cu", "Cu", "Cu", "Cu", "Cu", "Cu", "Cu", "Cu", "Cu", "Cu", "Cu", "Cu", "Cu", "Cu", "Cu", "Cu", "Cu", "Cu", "Cu", "Cu", "Cu", "Cu", "Cu", "Cu", "Cu", "Cu", "Cu", "Cu", "Cu", "Cu", "Cu", "Cu", "Cu", "Cu", "Cu", "Cu", "Cu", "Cu", "Cu", "Cu", "Cu", "Cu", "Cu", "Cu", "Cu", "Cu", "Cu", "Cu", "Cu", "Cu", "Cu", "Cu", "Cu", "Cu", "Cu", "Cu", "Cu", "Cu", "Cu", "Cu", "Cu", "Cu", "Cu", "Cu", "Cu", "Cu", "Cu", "Cu"], "positions_A": [[-16.665, -29.565, 20.118], [-16.59, -27.098, 21.194], [-15.057, -28.15, 16.911], [-12.84, -29.555, 20.151], [-12.748, -27.146, 21.336], [-11.156, -28.407, 16.952], [-14.612, -26.314, 19.533], [-14.731, -23.888, 20.765], [-12.629, -24.562, 16.993], [-16.675, -22.883, 19.204], [-16.763, -20.705, 20.885], [-14.825, -21.583, 17.713], [-10.923, -26.335, 19.48], [-10.939, -23.931, 20.77], [-8.779, -24.848, 17.21], [-12.814, -22.762, 19.262], [-12.931, -20.638, 20.903], [-10.947, -21.474, 17.701], [-14.89, -19.406, 19.476], [-14.9, -17.373, 21.2], [-12.933, -18.562, 17.802], [-11.001, -19.343, 19.525], [-11.088, -17.315, 21.216], [-9.135, -18.26, 17.846], [-13.006, -15.976, 19.823], [-12.858, -14.004, 21.77], [-11.6, -15.538, 16.843], [-9.157, -15.914, 19.894], [-9.019, -13.923, 21.827], [-7.935, -15.127, 16.883], [-6.834, -2.413, 15.645], [-3.354, -1.164, 15.648], [-0.028, -0.073, 15.779], [-5.999, -4.71, 15.572], [-2.638, -3.535, 15.83], [-5.202, -7.07, 15.841], [-1.837, -5.909, 15.636], [-7.654, -10.55, 15.784], [-4.503, -9.522, 15.753], [-1.009, -8.238, 15.696], [-7.062, -13.053, 15.778], [-3.542, -11.798, 15.663], [-6.021, -15.364, 15.659], [-2.507, -14.039, 15.802], [-1.285, -1.795, 14.433], [-5.531, -0.606, 14.472], [-3.965, -15.927, 14.419], [-0.522, -4.15, 14.456], [-4.677, -2.928, 14.459], [-7.287, -6.489, 14.456], [-3.899, -5.304, 14.428], [-2.241, -10.019, 14.463], [-6.494, -8.826, 14.428], [-3.124, -7.681, 14.47], [-9.049, -12.35, 14.415], [-5.674, -11.241, 14.426], [-8.22, -14.783, 14.41], [-4.815, -13.571, 14.458], [-3.407, -1.18, 13.201], [-1.908, -16.525, 13.201], [-6.133, -15.344, 13.201], [-2.59, -3.541, 13.201], [-6.815, -2.361, 13.201], [-1.772, -5.902, 13.201], [-5.997, -4.721, 13.201], [-4.361, -9.443, 13.201], [-0.954, -8.262, 13.201], [-5.179, -7.082, 13.201], [-3.544, -11.803, 13.201], [-7.769, -10.623, 13.201], [-2.726, -14.164, 13.201], [-6.951, -12.984, 13.201], [-5.52, -0.59, 11.941], [-4.021, -15.934, 11.941], [-8.246, -14.754, 11.941], [-4.702, -2.951, 11.941], [-1.295, -1.77, 11.941], [-3.884, -5.312, 11.941], [-0.477, -4.131, 11.941], [-6.474, -8.852, 11.941], [-3.067, -7.672, 11.941], [-7.292, -6.492, 11.941], [-5.656, -11.213, 11.941], [-2.249, -10.033, 11.941], [-4.838, -13.574, 11.941], [-9.063, -12.393, 11.941], [0.0, 0.0, 10.69], [-6.133, -15.344, 10.69], [-2.726, -14.164, 10.69], [-6.815, -2.361, 10.69], [-3.407, -1.18, 10.69], [-5.997, -4.721, 10.69], [-2.59, -3.541, 10.69], [-0.954, -8.262, 10.69], [-5.179, -7.082, 10.69], [-1.772, -5.902, 10.69], [-7.769, -10.623, 10.69], [-4.361, -9.443, 10.69], [-6.951, -12.984, 10.69], [-3.544, -11.803, 10.69], [-4.021, -15.934, 9.452], [-8.246, -14.754, 9.452], [-4.838, -13.574, 9.452], [-1.295, -1.77, 9.452], [-5.52, -0.59, 9.452], [-0.477, -4.131, 9.452], [-4.702, -2.951, 9.452], [-3.067, -7.672, 9.452], [-7.292, -6.492, 9.452], [-3.884, -5.312, 9.452], [-2.249, -10.033, 9.452], [-6.474, -8.852, 9.452], [-1.431, -12.393, 9.452], [-5.656, -11.213, 9.452], [-6.133, -15.344, 8.145], [-2.726, -14.164, 8.145], [-6.951, -12.984, 8.145], [-3.407, -1.18, 8.145], [0.0, 0.0, 8.145], [-2.59, -3.541, 8.145], [-6.815, -2.361, 8.145], [-5.179, -7.082, 8.145], [-1.772, -5.902, 8.145], [-5.997, -4.721, 8.145], [-4.361, -9.443, 8.145], [-0.954, -8.262, 8.145], [-3.544, -11.803, 8.145], [-7.769, -10.623, 8.145], [-8.246, -14.754, 7.018], [-4.838, -13.574, 7.018], [-1.431, -12.393, 7.018], [-5.52, -0.59, 7.018], [-4.021, -15.934, 7.018], [-4.702, -2.951, 7.018], [-1.295, -1.77, 7.018], [-7.292, -6.492, 7.018], [-3.884, -5.312, 7.018], [-0.477, -4.131, 7.018], [-6.474, -8.852, 7.018], [-3.067, -7.672, 7.018], [-5.656, -11.213, 7.018], [-2.249, -10.033, 7.018]]}}], "notes_on_the_results": {"notes": ["in the first cell, the atoms of the sheet's lowest plane lie from 1.10 to 2.14 Å over the contact's top plane, and the barriers are means over places that differ by up to 0.48 eV", "in the second cell, the atoms of the sheet's lowest plane lie from 1.12 to 2.13 Å over the contact's top plane, and the barriers are means over places that differ by up to 0.51 eV", "in the slab's own method the sheet's conduction edge lies at +0.08 eV from the Fermi level, so with 0.1 eV of smearing electrons enter that band and hold the Fermi level there; the electron barrier uses HSE06's edge with its spin–orbit shift, which lies at +0.19 eV from that one", "a bond in the sheet has changed by over 10%, so the barriers only say where the free sheet's edges would lie"]}, "run_times": ["starting structure from the learned potential PET-MAD, 2 runs (128 to 142 atoms): 187 to 200 s each on 16 vCPUs (AMD EPYC).", "r²SCAN+rVV10 relaxation in our DFT code, 2 runs (128 to 142 atoms): 707 to 974 s each on 60 vCPUs (AMD EPYC).", "r²SCAN+rVV10 single point in our DFT code, 2 runs (128 to 142 atoms): 212 to 242 s each on 60 vCPUs (AMD EPYC).", "r²SCAN+rVV10 single points on the whole and its two parts in our DFT code, 2 runs (128 to 142 atoms): 513 to 633 s each on 60 vCPUs (AMD EPYC)."]}